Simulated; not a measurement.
{"formula": "CaPtGa2Al", "space_group": "Imm2", "property": "plasma frequency and Fermi velocity", "method": {"name": "r²SCAN", "program": "The DFT code and BoltzTraP2 26.3.1", "known_error": "In our tests on 28 metals, its plasma frequencies missed the measured ones by 13% in the median and were mostly too high, most of all in the magnets Fe and FeSn, at 1.7 and 2.6 times the measured."}, "notes": ["BoltzTraP2 interpolated the bands from 331 irreducible k-points. The sums over the Fermi surface are at 300 K, without spin–orbit coupling. The plasma frequency is Drude's, unscreened. All electrons are taken to have one mean free path λ, which isn't calculated. Correlations that make electrons heavier are left out."], "structure": {"cell": {"a": 4.147, "b": 4.226, "c": 10.945}, "sites": [["Ca", "2a", 0, 0, 0], ["Pt", "2a", 0, 0, 0.3769], ["Ga", "2a", 0, 0, 0.6037], ["Ga", "2b", 0, 0.5, 0.2503], ["Al", "2b", 0, 0.5, 0.7523]], "relaxed_in": "r²SCAN", "starting_structure": "a calculated one from the Alexandria database"}, "values": {"plasma_frequency_eV": 5.81, "rms_fermi_velocity_1e5_m_per_s": 8.28, "resistivity_times_mean_free_path_1e-16_ohm_m2": 12.7, "lowest_plasma_frequency_eV": 5.66, "highest_plasma_frequency_eV": 5.94, "resistivity_times_mean_free_path_along_best_axis_1e-16_ohm_m2": 11.9, "resistivity_times_mean_free_path_along_worst_axis_1e-16_ohm_m2": 13.4}, "ground_state": {"method": "r²SCAN", "program": "dft", "energy_above_hull_meV_per_atom": 58, "magnetic_order": "none"}, "notes_on_the_results": {"notes": ["The plasma frequency is 5.94 eV along c, 5.82 along a and 5.66 along b, with a root mean square of 5.81. On their own k-mesh, these sums have 0.36 states per eV and atom at the Fermi level.", "The resistivity times λ is 11.9 × 10⁻¹⁶ Ω m² along a, 12.7 along b and 13.4 along c, with a harmonic mean of 12.7."]}, "run_times": {"this_property": ["r²SCAN single point with band energies, 3 runs (5 atoms, 480 k-points): from 22 s (bands at 331 k-points) to 30 s (bands at 320 k-points) on 4 vCPUs (AMD EPYC), summing to 75 s.", "BoltzTraP2, band interpolation and Boltzmann transport, 2 runs (5 atoms, 4 bands): 10 s (152 irreducible k-points) and 10 s (331 irreducible k-points) on 4 vCPUs (AMD EPYC).", "Together these used 6.3 vCPU-minutes."]}}